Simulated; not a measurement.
{"formula": "Pt2B", "space_group": "P6_3/mmc", "property": "relaxed structure and ground state", "method": {"name": "optB86b-vdW", "program": "VASP 6.6.1", "in_general": "The crystal is relaxed with density functional theory in VASP, a plane-wave PAW code, using optB86b-vdW, a nonlocal van der Waals functional, with spin. DFT starts from a learned potential's guess (PET-MAD or PET-OMat) where that lies near the starting structure, and from the starting structure too where the guess goes far. A few collinear magnetic orders are tried wherever a moment survives, and the relaxation keeps the starting symmetry unless such an order lowers it. All this is at 0 K, for perfectly ordered crystals, without zero-point energy, spin–orbit coupling or a Hubbard U. VASP gives the energies, forces and stresses, and our own optimiser moves the atoms and the cell, with the stress corrected for the finite cutoff."}, "structure": {"cell": {"a": 2.926, "c": 10.384}, "sites": [["Pt", "4f", "1/3", "2/3", 0.6154], ["B", "2c", "1/3", "2/3", 0.25]], "relaxed_in": "optB86b-vdW", "starting_structure": "a calculated one from the Materials Project", "before_relaxation": {"space_group": "P6_3/mmc", "cell": {"a": 2.928, "c": 10.357}, "sites": [["Pt", "4f", "1/3", "2/3", 0.6162], ["B", "2c", "1/3", "2/3", 0.25]]}}, "values": {"volume_Å3_per_atom": 12.83, "density_g_per_cm3": 17.3, "formation_energy_eV_per_atom": -0.171, "band_gap_eV": 0.0, "magnetic_order": "none"}, "notes_on_the_results": {"notes": ["Relaxed Pt₂B: space group P6_3/mmc, 6 atoms in the primitive cell, 12.83 Å³ per atom, 17.30 g/cm³", "Neighbours: Pt has 3 B at 2.19 Å and 10 Pt (1 at 2.80 and 9 at 2.93 Å). B has 6 Pt at 2.19 Å [BPt₆ trigonal prism].", "Formation energy: −0.171 eV per atom, from fcc Pt (space group Fm-3m) and α-rhombohedral B (space group R-3m).", "Magnetism: no moments. No lower state came from starting with parallel spins.", "Band gap (optB86b-vdW): none, so it is a metal. The density of states at the Fermi level, averaged over about 0.1 eV, is 0.65 per eV per atom."], "on_the_method": {"caveats": ["This is the hexagonal structure that was first published. A later study finds Pt₂B to be monoclinic."]}}, "run_times": {"this_calculation": ["VASP, optB86b-vdW single point, 4 runs (6 atoms): from 18 s (363 k-points, light settings) to 40 s (363 k-points, spin-polarised, light settings) on 16 vCPUs, summing to 2.0 min.", "The learned potential PET-OMat, finite-difference Hessian to precondition DFT's relaxation, 2 runs (6 atoms): 10 s each on 4 vCPUs (AMD EPYC).", "VASP, optB86b-vdW relaxation, 2 runs (6 atoms): 87 s (300 k-points, 4 steps) and 2.0 min (784 k-points, 3 steps) on 16 vCPUs.", "VASP, optB86b-vdW single point with band energies (6 atoms, 676 k-points, bands at 125 k-points): 69 s on 16 vCPUs (Intel Xeon).", "Together these used 1.8 vCPU-hours."]}}